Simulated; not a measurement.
{"formula": "Bi2CuF11", "space_group": "P-1", "property": "magnetic ground state among collinear orders", "method": {"name": "r²SCAN+U (U = 3 eV on Cu)", "program": "dft", "known_error": "It can choose the wrong order, or give one to a crystal that really has none, and on three antiferromagnets of divalent Cu in our tests, r²SCAN with a U made the strongest coupling 1.3 to 1.9 times the measured one. Its competing phases and elements may have used any of our builds. Put on one zero, their energies agreed within 0.13 meV per atom in nine of ten, but about one magnetic run in fifty ended in another state."}, "notes": ["The moments are spins alone, and a site's is that within a sphere whose radius is about 0.4 of its atom's shortest bond.", "A label such as Bi1 counts that element's sites, in the structure's order.", "The values with spin–orbit coupling rest on a further run, with no atom moved and the spins started along c. All the others leave it out.", "In our tests on five chlorides and bromides, the gap in r²SCAN with a U was up to 1.5 eV too narrow. We have tested no fluoride, whose gap may be several eV too narrow.", "Where Cu is beyond divalent, the gap and the moments can be false: r²SCAN with a U gave both to LaCuO₃, whose films are paramagnetic metals (Wang et al., arXiv:2504.07369, 2025).", "With a U, an order of the d orbitals can distort a crystal far more than it really does."], "caution": "Some of these results are doubtful; see the notes after them.", "values": {"magnetic_order": "antiferromagnetic", "kind_of_order_is_decided_in_this_method": true, "net_moment_μB_per_formula_unit": 0.0, "site_moments_μB": {"Bi1": [0.07, -0.07], "Cu": [0.78, -0.78], "F6": [0.06, -0.06], "F3": [0.16, -0.16]}, "with_spin_orbit": {"sizes_of_spin_moments_μB": {"Cu": 0.78, "F": {"from": 0.0, "to": 0.15}}}, "without_it_on_the_same_k_points": {"sizes_of_spin_moments_μB": {"Cu": 0.78, "F": {"from": 0.0, "to": 0.16}}}, "list_of_orders": [{"order": "the ground state's order (spins opposed in none of the Cu–Cu pairs at 5.05 Å, none at 5.13 Å, half at 5.58 Å and none at 7.34 Å)", "energy_meV_per_magnetic_atom": -21}, {"order": "spins opposed in all of the Cu–Cu pairs at 5.05 Å, none at 5.13 Å, none at 5.58 Å and all at 7.34 Å", "energy_meV_per_magnetic_atom": -18.5}, {"order": "spins opposed in none of the Cu–Cu pairs at 5.05 Å, all at 5.13 Å, half at 5.58 Å and all at 7.34 Å", "energy_meV_per_magnetic_atom": -16.1}, {"order": "spins opposed in all of the Cu–Cu pairs at 5.05 Å, all at 5.13 Å, none at 5.58 Å and none at 7.34 Å", "energy_meV_per_magnetic_atom": -12.8}, {"order": "parallel spins", "energy_meV_per_magnetic_atom": 0}]}, "structure": {"cell": {"a": 7.72, "b": 7.992, "c": 8.294, "alpha": 105.88, "beta": 105.95, "gamma": 114.71}, "sites": [["Bi", "2i", 0.0952, 0.3807, 0.6927], ["Bi", "2i", 0.3111, 0.0998, 0.2012], ["Cu", "2i", 0.4177, 0.6644, 0.2513], ["F", "1a", 0, 0, 0], ["F", "1g", 0, 0.5, 0.5], ["F", "2i", 0.0244, 0.8602, 0.5558], ["F", "2i", 0.0725, 0.8692, 0.2283], ["F", "2i", 0.1908, 0.6294, 0.3104], ["F", "2i", 0.2311, 0.5649, 0.9913], ["F", "2i", 0.2932, 0.9583, 0.9552], ["F", "2i", 0.2952, 0.352, 0.2196], ["F", "2i", 0.3522, 0.3247, 0.7958], ["F", "2i", 0.3811, 0.6732, 0.7395], ["F", "2i", 0.399, 0.246, 0.4852], ["F", "2i", 0.4722, 0.97, 0.293]], "relaxed_in": "r²SCAN+U (U = 3 eV on Cu)", "starting_structure": "a calculated one from the Alexandria database"}, "ground_state": {"method": "r²SCAN+U", "program": "dft", "energy_above_hull_meV_per_atom": 66}, "notes_on_the_results": {"notes": ["By their coarse meshes of k-points, the list's energies can be several meV off.", "The crystal's relaxation began in space group Ibam with 28 atoms in the primitive cell, and didn't keep that symmetry.", "Spins are parallel out to 5.56 Å, and opposed in all of the Cu–Cu pairs at 5.60 Å and in none at 7.33 Å. The spins form (0 1 −1) layers 1.1 to 5.3 Å apart, two up and two down.", "This is the lowest state found from 17 collinear starts. The list's distances and energies, per Cu, are from rougher runs with fewer k-points, on the structure relaxed from parallel spins. With the two compared states relaxed and with the full k-points, this state lies 28 meV per Cu below parallel spins. The list leaves out further states, from −2.0 up.", "The electrons with a U may settle in several states, and this is the lowest that a search found in this cell. The orbitals with a U have less symmetry than the starting structure, and the atoms were free to follow.", "The ground state's band edges weren't searched for again with spin–orbit coupling, so its gap with that may be too wide."]}}